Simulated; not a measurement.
{"material": "amorphous SiO₂/largely crystalline HfO₂ with an oxide layer of 75% Al and 25% Nb", "family": "dipole layers between amorphous silica and largely crystalline hafnia", "design": {"dopant": "Nb", "codopant": "Al", "share": 75}, "added_cations_1e14_per_cm2": {"Al": 5.44, "Nb": 1.81}, "method": "Learned potentials made this structure. NEP89 quenched the two films, and PET-MAD relaxed them, and then, with every mass set to 25 u, melted the middle of the stack at 5000 K, held it at 3200 K for 4.5 ps, cooled it to 1400 K in 9 ps and then to 100 K, and relaxed it. r²SCAN at 500 eV (PAW, Γ point, dipole correction) then relaxed it for up to 12 steps, towards 0.12 eV/Å. Atoms tagged 0 stayed where the potentials put them, and those tagged 2 moved as one body. The undoped stacks' and crystalline oxides' values were calculated beforehand in the DFT code, with the same PAW files. A threshold shift is the vacuum step of a blank, which is the same stack with a layer of HfO₂, less this stack's.", "check_against_measurements": "This method missed its check: for six elements, differences between mean shifts were 0.32 V off, where 0.25 was allowed and predicting no change gives 0.44. That supports a large change's direction, and not its size. The other quantities are unchecked. Measured with Al alone, in other stacks: +40 mV for each 10¹⁴/cm² (Suarez-Segovia et al., IEEE Electron Device Letters), and +0.12 V for 0.56 nm of its oxide (Zheng et al., IEEE Transactions on Electron Devices, 2022). No measured shift was compared for Nb.", "limits": "There is no silicon channel, gate metal or fixed charge, and the layer was put at the interface by hand. The potentials have no explicit long-range electrostatics. PET-MAD's energies favour large dipoles more than r²SCAN's do, so it probably exaggerates differences between layers. The slab's free faces can set its gap. The melt's height is fixed by an assumed volume for each oxide, which the added thickness mostly repeats.", "note": "This is one small glass. Its step scatters from glass to glass by 0.6 to 1.2 V, depending on the layer, so only the mean of many is a prediction. A state's shares are as the DFT code divides it among the atoms, and another division would give other shares.", "zero_of_the_shifts": "The blank only adds HfO₂ to HfO₂, which should shift nothing, yet its vacuum step lies 0.26 ± 0.05 V from that of the stack with no layer, for an unknown cause. So the zero of these shifts is unsure by about that much, and those from the blank were mostly more negative than the measured ones.", "threshold_shift_of_all_cells_V": {"mean": 0.291, "standard_error": 0.074, "cells": 128, "mean_from_the_stack_with_no_layer": 0.556}, "r2SCAN": {"vacuum_step_hafnia_less_silica_eV": -2.521, "slab_gap_eV": 2.613, "highest_filled_state_shares": {"O": 0.95, "Si": 0.04, "Hf": 0.0, "Al": 0.01, "Nb": 0.0}, "lowest_empty_state_shares": {"O": 0.32, "Si": 0.01, "Hf": 0.05, "Al": 0.01, "Nb": 0.62}, "threshold_shift_V": 0.518, "largest_force_left_eV_per_angstrom": 0.065, "dopants": {"Al": {"effective_coordination_number": 4.12, "oxygen_bond_angstrom": 1.805, "share_of_its_oxygens_on_Si": 0.57, "share_of_its_oxygens_on_Hf": 0.43}, "Nb": {"effective_coordination_number": 4.72, "oxygen_bond_angstrom": 1.936, "share_of_its_oxygens_on_Si": 0.5, "share_of_its_oxygens_on_Hf": 0.6}}, "Si_O_Si_bridges": 38, "oxygens_on_one_Si": 21, "O_O_bonds": 0}, "structure_from_the_learned_potentials": {"cell_angstrom": [10.5, 10.5, 29.0], "elements": "O O Si O Si Si Si O O O O Si O O O O O O O Si O Si O Si O Si Si O O Si O Si O O O O O Si O O Si O Si Si O O Si O O O O Si Si O O O Si O Si O O O O O O O O Si O Si Si O Hf O O Hf O Hf O O Hf O Hf O O O O O Hf Hf O O Hf O O O O Hf O O Hf O O O O O O O Hf Hf O O O O Hf O Hf O Hf Hf O O Hf Hf Hf O O Hf O O Hf O Hf O O O O Hf O Hf O O O O O O O Al Al O Nb O Al Al Al O O O O Nb O O O O Al O", "tags": "0111000110110110100101010110110110111100010001011111101100011000100111012211111112222121122112112121121111221221212222211222112122222111221121211111111111111111111111", "positions_angstrom": [[1.367, 3.552, 9.034], [1.763, 5.276, 11.172], [6.978, 4.679, 9.578], [3.238, 3.216, 13.655], [2.68, 0.043, 7.239], [1.785, 3.06, 7.538], [7.221, 2.867, 5.923], [4.678, 9.642, 12.494], [8.869, 9.067, 10.871], [1.906, 1.447, 7.471], [6.461, 8.307, 11.079], [5.014, 8.226, 11.799], [5.672, 4.278, 8.626], [0.321, 10.234, 12.01], [5.138, 7.118, 13.004], [3.459, 10.0, 8.585], [3.31, 7.977, 15.679], [0.466, 3.497, 6.613], [2.461, 7.602, 8.565], [2.309, 6.955, 14.923], [6.526, 1.433, 5.522], [2.055, 0.5, 15.013], [8.234, 2.994, 7.275], [7.372, 9.565, 10.577], [9.153, 5.465, 6.545], [6.256, 7.235, 14.2], [8.788, 3.05, 11.13], [6.089, 9.77, 6.756], [6.62, 0.378, 11.209], [5.388, 0.567, 12.241], [8.081, 5.749, 8.864], [10.487, 9.115, 10.878], [10.125, 3.909, 10.846], [5.876, 3.805, 6.136], [10.156, 1.805, 13.813], [0.694, 7.726, 11.327], [7.44, 6.11, 13.799], [1.196, 3.835, 10.613], [10.291, 7.312, 7.858], [7.688, 7.738, 7.334], [4.943, 3.433, 7.447], [8.507, 10.369, 13.316], [8.811, 6.591, 7.666], [9.366, 3.856, 6.393], [3.839, 0.305, 6.091], [3.838, 8.068, 10.693], [5.399, 0.698, 6.488], [1.886, 2.619, 11.447], [6.574, 8.737, 14.537], [9.944, 5.224, 17.844], [0.922, 9.844, 15.374], [1.143, 6.427, 12.137], [8.747, 6.412, 17.656], [5.242, 8.067, 8.546], [6.468, 5.2, 11.051], [8.157, 3.565, 12.502], [3.756, 8.474, 9.117], [8.5, 3.417, 5.004], [6.584, 8.789, 7.923], [4.272, 1.642, 11.79], [2.228, 6.847, 13.326], [1.533, 9.385, 6.943], [3.312, 3.668, 7.236], [7.314, 9.8, 8.972], [5.82, 6.351, 15.555], [0.505, 9.265, 9.335], [5.182, 1.82, 7.678], [9.681, 0.751, 12.677], [7.778, 3.295, 9.895], [2.898, 2.063, 12.568], [1.046, 8.33, 8.121], [9.193, 1.502, 11.307], [8.428, 9.584, 22.462], [4.93, 0.52, 23.989], [6.86, 2.58, 18.112], [3.148, 0.123, 19.666], [0.801, 7.165, 15.54], [9.937, 5.687, 14.81], [1.091, 10.064, 20.373], [2.357, 0.788, 13.441], [0.175, 1.603, 20.298], [10.176, 5.452, 22.181], [1.424, 4.333, 22.466], [3.178, 0.196, 22.178], [3.176, 5.444, 22.171], [1.325, 7.461, 20.112], [10.178, 0.202, 22.17], [5.968, 1.012, 13.693], [8.763, 3.47, 18.414], [6.678, 6.92, 23.563], [1.426, 0.518, 23.991], [4.842, 9.579, 20.38], [2.775, 3.504, 15.551], [1.423, 2.961, 23.94], [2.789, 3.608, 17.647], [4.4, 1.078, 18.518], [4.923, 2.962, 23.944], [6.526, 8.622, 19.702], [3.176, 2.918, 21.984], [4.665, 2.788, 16.113], [6.408, 5.32, 19.513], [8.425, 5.772, 23.997], [3.448, 0.136, 15.729], [0.133, 3.311, 19.237], [2.606, 9.445, 18.21], [7.036, 1.15, 15.802], [10.176, 8.175, 21.983], [6.677, 8.173, 21.98], [3.036, 6.629, 20.296], [10.178, 6.922, 23.568], [4.927, 5.771, 23.985], [8.621, 9.747, 15.933], [10.178, 2.926, 21.983], [8.123, 4.44, 20.143], [3.178, 6.917, 23.559], [3.177, 8.17, 21.975], [10.179, 1.669, 23.564], [6.679, 0.201, 22.172], [6.678, 1.667, 23.568], [1.366, 4.681, 18.481], [8.437, 9.2, 20.38], [8.428, 0.519, 23.99], [1.427, 9.584, 22.462], [3.178, 1.667, 23.568], [10.296, 8.648, 19.749], [4.998, 4.037, 20.096], [8.427, 8.214, 23.936], [4.832, 2.901, 18.221], [4.926, 8.212, 23.933], [8.429, 2.96, 23.938], [4.927, 4.329, 22.465], [6.678, 5.448, 22.174], [8.428, 4.336, 22.468], [8.744, 4.178, 15.181], [10.093, 10.0, 17.971], [5.174, 6.864, 20.023], [1.429, 8.212, 23.934], [4.928, 9.583, 22.462], [8.928, 1.488, 19.327], [8.088, 0.707, 17.535], [1.429, 5.771, 23.992], [2.041, 1.767, 19.811], [6.672, 2.922, 21.987], [2.84, 6.3, 18.248], [4.914, 8.193, 17.545], [7.637, 7.005, 18.813], [5.214, 5.095, 17.776], [7.139, 4.975, 15.482], [7.332, 10.324, 14.568], [9.954, 7.602, 18.039], [4.335, 6.526, 16.99], [10.346, 5.897, 12.946], [6.919, 4.708, 12.691], [10.182, 2.718, 15.304], [3.652, 9.341, 16.84], [1.496, 1.9, 15.667], [0.766, 4.246, 15.366], [6.89, 9.891, 18.294], [3.06, 5.608, 15.573], [10.143, 8.884, 16.439], [7.62, 5.076, 17.353], [9.42, 2.255, 16.836], [8.794, 6.976, 16.067], [1.888, 4.908, 20.325], [5.916, 2.264, 14.96], [6.246, 3.9, 14.318]]}, "structure_after_r2SCAN": {"cell_angstrom": [10.5, 10.5, 29.0], "elements": "O O Si O Si Si Si O O O O Si O O O O O O O Si O Si O Si O Si Si O O Si O Si O O O O O Si O O Si O Si Si O O Si O O O O Si Si O O O Si O Si O O O O O O O O Si O Si Si O Hf O O Hf O Hf O O Hf O Hf O O O O O Hf Hf O O Hf O O O O Hf O O Hf O O O O O O O Hf Hf O O O O Hf O Hf O Hf Hf O O Hf Hf Hf O O Hf O O Hf O Hf O O O O Hf O Hf O O O O O O O Al Al O Nb O Al Al Al O O O O Nb O O O O Al O", "tags": "0111000110110110100101010110110110111100010001011111101100011000100111012211111112222121122112112121121111221221212222211222112122222111221121211111111111111111111111", "positions_angstrom": [[1.367, 3.552, 9.034], [1.861, 5.378, 11.069], [6.976, 4.698, 9.559], [3.419, 3.301, 13.578], [2.68, 0.043, 7.239], [1.785, 3.06, 7.538], [7.221, 2.867, 5.923], [4.707, 9.763, 12.434], [8.903, 9.118, 10.895], [1.906, 1.447, 7.471], [6.486, 8.374, 11.085], [5.031, 8.324, 11.783], [5.672, 4.278, 8.626], [0.402, 10.321, 11.959], [5.185, 7.238, 13.0], [3.459, 10.0, 8.585], [3.498, 8.14, 15.524], [0.466, 3.497, 6.613], [2.461, 7.602, 8.565], [2.493, 7.105, 14.794], [6.526, 1.433, 5.522], [2.209, 0.648, 14.896], [8.234, 2.994, 7.275], [7.414, 9.61, 10.568], [9.153, 5.465, 6.545], [6.393, 7.372, 14.095], [8.856, 3.144, 11.068], [6.089, 9.77, 6.756], [6.699, 0.448, 11.175], [5.445, 0.674, 12.164], [8.081, 5.749, 8.864], [10.519, 9.176, 10.875], [10.159, 4.074, 10.819], [5.876, 3.805, 6.136], [10.319, 1.961, 13.7], [0.725, 7.803, 11.34], [7.55, 6.24, 13.671], [1.229, 3.94, 10.582], [10.291, 7.312, 7.858], [7.688, 7.738, 7.334], [4.943, 3.433, 7.447], [8.612, 10.564, 13.246], [8.811, 6.591, 7.666], [9.366, 3.856, 6.393], [3.839, 0.305, 6.091], [3.844, 8.112, 10.702], [5.399, 0.698, 6.488], [1.923, 2.76, 11.449], [6.718, 8.875, 14.423], [10.087, 5.412, 17.69], [1.089, 9.988, 15.254], [1.274, 6.509, 12.069], [8.885, 6.6, 17.514], [5.242, 8.067, 8.546], [6.471, 5.238, 11.022], [8.201, 3.605, 12.445], [3.756, 8.474, 9.117], [8.5, 3.417, 5.004], [6.584, 8.789, 7.923], [4.355, 1.75, 11.653], [2.4, 6.974, 13.201], [1.533, 9.385, 6.943], [3.312, 3.668, 7.236], [7.314, 9.8, 8.972], [5.999, 6.509, 15.474], [0.505, 9.265, 9.335], [5.182, 1.82, 7.678], [9.805, 0.897, 12.592], [7.806, 3.334, 9.864], [3.011, 2.184, 12.472], [1.046, 8.33, 8.121], [9.342, 1.617, 11.204], [8.587, 9.77, 22.298], [5.089, 0.705, 23.826], [7.002, 2.782, 17.98], [3.296, 0.289, 19.501], [1.003, 7.31, 15.447], [10.122, 5.83, 14.784], [1.251, 10.222, 20.224], [2.469, 0.899, 13.319], [0.316, 1.773, 20.126], [10.335, 5.638, 22.017], [1.583, 4.519, 22.302], [3.337, 0.382, 22.014], [3.336, 5.629, 22.008], [1.482, 7.611, 19.992], [10.337, 0.387, 22.006], [6.023, 1.137, 13.61], [8.902, 3.656, 18.261], [6.837, 7.105, 23.399], [1.585, 0.704, 23.827], [5.0, 9.772, 20.223], [2.93, 3.645, 15.452], [1.582, 3.146, 23.777], [2.958, 3.786, 17.548], [4.55, 1.248, 18.372], [5.082, 3.147, 23.781], [6.683, 8.812, 19.546], [3.335, 3.103, 21.82], [4.804, 2.94, 16.029], [6.561, 5.51, 19.412], [8.584, 5.958, 23.833], [3.621, 0.306, 15.587], [0.277, 3.481, 19.075], [2.757, 9.607, 18.048], [7.144, 1.303, 15.693], [10.336, 8.36, 21.82], [6.836, 8.359, 21.816], [3.199, 6.79, 20.139], [10.337, 7.108, 23.405], [5.086, 5.956, 23.822], [8.768, 9.926, 15.814], [10.337, 3.111, 21.819], [8.297, 4.636, 20.004], [3.337, 7.102, 23.395], [3.336, 8.355, 21.812], [10.338, 1.854, 23.4], [6.838, 0.386, 22.009], [6.837, 1.852, 23.404], [1.507, 4.851, 18.334], [8.598, 9.382, 20.225], [8.588, 0.704, 23.826], [1.586, 9.769, 22.298], [3.337, 1.852, 23.405], [10.459, 8.804, 19.616], [5.14, 4.247, 19.994], [8.586, 8.399, 23.772], [4.973, 3.076, 18.11], [5.086, 8.397, 23.77], [8.588, 3.146, 23.774], [5.086, 4.514, 22.302], [6.837, 5.634, 22.01], [8.587, 4.521, 22.304], [8.897, 4.325, 15.063], [10.284, 10.174, 17.847], [5.326, 7.059, 19.89], [1.588, 8.398, 23.771], [5.088, 9.768, 22.298], [9.056, 1.672, 19.177], [8.234, 0.884, 17.397], [1.588, 5.957, 23.828], [2.187, 1.931, 19.659], [6.831, 3.107, 21.823], [2.986, 6.471, 18.102], [5.06, 8.362, 17.403], [7.776, 7.182, 18.665], [5.376, 5.274, 17.68], [7.294, 5.116, 15.365], [7.429, 10.481, 14.468], [10.09, 7.778, 17.916], [4.496, 6.685, 16.854], [10.542, 5.92, 12.933], [7.005, 4.792, 12.629], [10.327, 2.875, 15.182], [3.814, 9.504, 16.685], [1.659, 2.044, 15.562], [0.93, 4.387, 15.353], [7.021, 10.069, 18.139], [3.249, 5.763, 15.445], [10.295, 9.07, 16.324], [7.776, 5.254, 17.21], [9.562, 2.41, 16.702], [8.945, 7.176, 15.937], [2.034, 5.071, 20.172], [6.015, 2.404, 14.851], [6.361, 4.046, 14.249]]}, "run_times": ["melt and quench of 2 cells with the learned potential PET-MAD, 64 runs (166 atoms): 2,433 to 7,485 s each on 4 vCPUs (AMD EPYC, Intel Xeon).", "r²SCAN relaxation, 128 runs (166 atoms): 93 to 1,123 s each on 16 vCPUs (AMD EPYC, Intel Xeon).", "HSE06 single point, 4 runs (166 atoms): 483 to 681 s each on 16 vCPUs (AMD EPYC)."]}